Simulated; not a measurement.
{"formula": "NdNiAl", "space_group": "P-62m", "property": "orbital make-up of the electronic states", "method": {"name": "r²SCAN, with Löwdin's projections of the states", "program": "our DFT code", "known_error": "In our tests on 61 crystals, our DFT code and VASP agreed within 0.05 eV on a centre and 1 point on a share nine times in ten, but another choice of orbitals often changes a share by 10 to 60% of itself, and typically moves a centre by 0.1 eV, or by 0.3 for an early metal's d and 0.7 for a metal's p."}, "notes": ["Our DFT code projects the states on free atoms' orbitals, made orthogonal by Löwdin's method, and our own script averages over energy, so counts and shares are approximate.", "A shell's centre is the mean energy of the middle 80% of its filled states, over all its element's atoms, and its marks are the means around their 10% and 90% points. Its count includes its share of the bonds, so a formally empty shell has one too.", "Energies are from the Fermi level, and states are counted down to −12 eV, or −17 for Nd 5d and Al 3p. A shell may have gaps between its marks, so its centre is a mean and needn't be a level. Weight in a distant band can pull a mark far out, and the centre too.", "Densities of states are of both spins, and are converged to about 5%, except beside narrow peaks and in dips. Those at the Fermi level are averaged over about 0.1 eV, so beside a steep edge they take in its tail.", "The rest of the states lies in shells that aren't named, such as most elements' outer s, or in no orbital, as between the atoms. Most metals' empty p shells aren't projected on, so their neighbours' counts and shares take in part of that weight.", "The d shell of Nd is wide enough to take in part of the neighbours' states, so its weight in the filled states and at the Fermi level can be too high.", "The remaining notes are on the crystal's structure and ground state.", "A real form can lie above another if it is made at high pressure or temperature. DFT can also misrank two forms, as r²SCAN puts rutile above anatase, and hcp Co above bcc.", "Nd is calculated as trivalent, with its 4f electrons held in the core, so their moment and levels are left out. Its PAW file is pslibrary's, regenerated with an added f projector that was set by agreement with VASP."], "caution": "The crystal's structure or ground state is in some doubt; see the notes after the results.", "values": {"filled_shells": {"Nd 5d": {"electrons_per_atom": 2.4, "centre_eV": -2.19, "lower_mark_eV": -4.6, "upper_mark_eV": -0.4}, "Ni 3d": {"electrons_per_atom": 8.9, "centre_eV": -1.86, "lower_mark_eV": -2.6, "upper_mark_eV": -1.1}, "Al 3p": {"electrons_per_atom": 2.2, "centre_eV": -2.44, "lower_mark_eV": -5.5, "upper_mark_eV": -0.4}}, "states_at_the_fermi_level_per_eV_per_atom": 0.71, "mean_states_per_eV_per_atom_in_ranges_from_the_fermi_level": {"−1.5 to 0 eV": 0.75, "−0.3 to 0 eV": 0.57, "0 to 0.3 eV": 0.68, "0 to 1.5 eV": 0.54}, "shares_at_the_fermi_level_percent": {"Nd 5d": 36, "Al 3p": 31, "Ni 3d": 23, "the rest": 10}, "states_at_the_fermi_level_per_eV_per_atom_of_its_element": {"Nd 5d": 0.76, "Ni 3d": 0.49, "Al 3p": 0.66}}, "structure": {"cell": {"a": 7.017, "c": 4.065}, "sites": [["Nd", "3f", 0.4202, 0, 0], ["Ni", "1a", 0, 0, 0], ["Ni", "2d", "1/3", "2/3", 0.5], ["Al", "3g", 0.7745, 0, 0.5]], "relaxed_in": "r²SCAN", "starting_structure": "a calculated one from the Materials Project"}, "ground_state": {"method": "r²SCAN", "program": "our DFT code", "energy_above_hull_meV_per_atom": 7, "magnetic_order_without_4f_moments": "none"}, "notes_on_the_results": {"notes": ["Within 1.5 eV of the Fermi level the density of states, per eV and atom and averaged over about 0.1 eV, is highest (1.31) at the lower end of that range. Within 1.5 eV of the Fermi level it is lowest (0.27) at +1.25 eV.", "The remaining notes are on the crystal's structure and ground state.", "The crystal lies 7 meV per atom above another structure of this formula, one built by analogy with a form of LaNiAl, in space group Pnma."]}, "run_times": {"this_property": ["Our DFT code, r²SCAN single point with density of states (9 atoms, 324 k-points, 1,936-point k-mesh for the density of states): 21 s on 16 vCPUs (AMD EPYC)."]}}